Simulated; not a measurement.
{"formula": "Na2IrO3", "space_group": "C2/m", "property": "the optical frequencies, with the atoms that move in each", "method": {"name": "lattice dynamics at Γ, starting from the crystal as relaxed in revTPSS", "program": "VASP 6.6.1", "run_in": "revTPSS", "as_run": ["VASP calculated the vibrations at Γ from displacements in revTPSS, for the relaxed crystal, in its magnetic order."], "in_general": "The harmonic frequencies at the zone centre of the primitive cell are calculated in the ground state's own method and magnetic order, for a metal or an insulator. They leave out the longitudinal shift, anharmonicity and the rest of the zone, so they can't show that a crystal is stable. Against 15 or more crystals' measurements, r²SCAN's and HSE06's highest frequency was typically 2 or 3% off, more if soft. Our DFT code gives the force constants, or VASP the forces on displaced atoms, from which our own scripts take them. The scripts impose the crystal's symmetry and the acoustic sum rule, and find the modes.", "caveats": ["The ground state's runs didn't search the filling of the open d or f shell, so a state of lower energy, perhaps with a gap, may have been missed."]}, "values": {"lowest_optical_vibration_at_Γ_in_cm⁻¹": 117, "highest_vibration_at_Γ_without_the_longitudinal_shift_in_cm⁻¹": 545}, "structure": {"cell": {"a": 5.488, "b": 9.49, "c": 5.595, "beta": 109.48}, "sites": [["Na", "2a", 0, 0, 0], ["Na", "2d", 0, 0.5, 0.5], ["Na", "4g", 0, 0.3398, 0], ["Ir", "4h", 0, 0.1669, 0.5], ["O", "4i", 0.2019, 0, 0.7062], ["O", "8j", 0.2459, 0.1849, 0.2957]], "relaxed_in": "revTPSS", "starting_structure": "a calculated one from the Materials Project"}, "notes_on_the_results": {"notes": ["VASP calculated the vibrations at Γ from displacements in revTPSS, for the relaxed crystal, in its magnetic order.", "Optical vibrations at Γ in cm⁻¹, each with the element that has the largest share of its kinetic energy: 117 (87% Na), 144 (87% Na), 145 (75% Na), 153 (80% Ir), 170 (85% Na), 190 (64% Ir), 194 (88% Ir), 195 (88% Na), 203 (86% Na), 223 (70% Na), 225 (56% Na), 240 (86% Na), 257 (88% Na), 258 (96% Na), 271 (90% Na), 354 (96% O), 357 (85% O), 361 (69% O), 390 (89% O), 391 (93% O), 392 (97% O), 403 (83% O), 413 (71% O), 432 (95% O), 436 (95% O), 449 (94% O), 470 (100% O), 474 (99% O), 474 (99% O), 486 (81% O), 508 (91% O), 509 (91% O), 545 (100% O).", "Each element's frequency in cm⁻¹, if one of its atoms moved in every primitive cell, all in step, with the other atoms held, as a root mean square over sites and directions: Na 227, Ir 206 and O 423. The root mean square of all the frequencies at Γ, with the three acoustic ones as zero, is 337 cm⁻¹."]}, "run_times": {"this_calculation": ["VASP, revTPSS forces in one displaced cell for Γ phonons, 22 runs (12 atoms, 9×9×9 k-mesh, spin-polarised): 14 to 96 min each on 16 vCPUs, summing to 14 h."]}}